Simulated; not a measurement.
{"formula": "Gd2Ti2O7", "space_group": "Cmc2_1", "property": "surface energy and band edges", "of": {"face": "(1 1 0)", "termination": "O, with Ti at 0.17 Å beneath it as cut"}, "method": {"name": "r²SCAN on a slab, with HSE06 for the band edges that are marked so", "program": "dft", "known_error": "Magnets with a gap are untested, and on ten faces of other crystals ionisation energies were on average 0.8 eV too low in r²SCAN and 0.4 eV off in HSE06, and up to 1.7 and 1.1 too low."}, "notes": ["The slab was started in the crystal's magnetic order, and no other was tried at the face.", "The moments are sizes, for each element's outermost atoms, however deep those lie. Each is within a sphere whose radius is about 0.4 of its atom's shortest bond, so a change in that bond at the face changes the value by that alone.", "The cut parts a slightly buckled plane of atoms, and a face that ends in the whole plane can have very different values.", "The cut breaks 16.8 Gd–O (2.29 to 2.85 Å) and 8.4 Ti–O (1.94 to 2.49 Å) bonds per nm², for the two new faces together.", "The slab's atoms weren't shaken in DFT, so any distortion that orders the orbitals at the face may have been missed. In our tests with a U on six faces whose ions have a choice of orbitals, shaking lowered two surface energies, by 12 and 23%.", "The slab is bare and stoichiometric. A learned potential (PET-OMat, with Tb for Gd) chose its cut and starting positions, from which r²SCAN relaxed it, with its middle held. A reconstruction may have been missed.", "The remaining notes are on the crystal's structure and ground state.", "In a wide-gap oxide of Ti, V, Nb, Ta, Mo or W, the gap in r²SCAN is typically 0 to 15% below the measured edge of absorption, by our tests.", "r²SCAN can choose the wrong magnetic order, or give one to a crystal that really has none."], "caution": "Some of these results are doubtful; see the notes after them.", "structure": {"cell": {"a": 3.755, "b": 25.129, "c": 5.617}, "sites": [["Gd", "4a", 0, 0.0476, 0], ["Gd", "4a", 0, 0.2049, 0.4392], ["Ti", "4a", 0, 0.3374, 0.495], ["Ti", "4a", 0, 0.4346, 0.0245], ["O", "4a", 0, 0.0474, 0.5781], ["O", "4a", 0, 0.149, 0.0568], ["O", "4a", 0, 0.2776, 0.7018], ["O", "4a", 0, 0.2983, 0.2292], ["O", "4a", 0, 0.3731, 0.8814], ["O", "4a", 0, 0.4107, 0.3606], ["O", "4a", 0, 0.4814, 0.7585]], "relaxed_in": "r²SCAN", "starting_structure": "a guess, made by putting other elements into another crystal's structure, and relaxing or resizing it with learned potentials", "slab": {"atoms": 110, "thickness_A": 18.6, "surface_cell": {"a": 5.62, "b": 12.7, "gamma": 90.0}}}, "values": {"surface_energy_J_per_m2": null, "ionisation_energy_eV": 6.59, "electron_affinity_eV": 3.11, "ionisation_energy_hse06_eV": 7.3, "electron_affinity_hse06_eV": 2.52, "gap_at_face_eV": 3.47, "tensile_surface_stress_averaged_over_directions_N_per_m": 2.1, "outer_atoms_move_out_from_slab_middle_A": {"O": 0.34}, "moment_within_spheres_of_topmost_atoms_μB": {"Gd": 6.81}, "their_moment_within_spheres_in_the_crystal_μB": {"Gd": 6.88}}, "ground_state": {"method": "r²SCAN", "program": "dft", "energy_above_hull_meV_per_atom": 30, "magnetic_order": "ferrimagnetic", "kind_of_order_is_decided_in_this_method": false}, "notes_on_the_results": {"notes": ["Relaxed in a learned potential, the crystal would itself distort in this face's cell. That may have lowered the surface energy by up to 0.15 J/m², so it isn't given as a value. The slab's free planes may have distorted too, so its other values are less sure.", "Relaxing moves O atoms by up to 1.5 Å, so the values are of a face that has rearranged, and may no longer end as it was cut.", "The remaining notes are on the crystal's structure and ground state.", "The crystal lies 30 meV per atom above another structure of this formula, one from the Materials Project in space group Fd-3m.", "The magnetic order is undecided, since the lowest states are too close to rank with confidence.", "The gap depends on the order: in r²SCAN and on the same k-points, another state, with opposed spins and no net moment, has a gap that is 0.11 eV wider."]}, "run_times": {"this_property": ["The learned potential PET-OMat, first guess at the structure, which DFT may not use (22 atoms): 13 s on 4 vCPUs (AMD EPYC).", "The learned potential PET-OMat, screening and relaxations of candidate slabs, 6 runs: from 10 s (at most 96 atoms) to 7.8 min (at most 96 atoms, 13 faces) on 16 vCPUs, summing to 23 min.", "r²SCAN relaxation in a fixed cell, 6 runs (spin-polarised, cell with vacuum): from 25 s (22 atoms, 15 k-points, 7 steps) to 9.4 min (198 atoms, 3 k-points, 10 steps) on 16 vCPUs (AMD EPYC), summing to 23 min.", "r²SCAN single point, 13 runs (spin-polarised): from 17 s (22 atoms, 24 k-points, cell with vacuum) to 9.3 min (132 atoms, 6 k-points, cell with vacuum) on 16 vCPUs, summing to 29 min.", "r²SCAN single point (22 atoms, 12 k-points, spin-polarised, cell with vacuum): 39 s on 4 vCPUs (Intel Xeon).", "r²SCAN single point, 2 runs (spin-polarised): 3.0 min (44 atoms, 480 k-points) and 14 min (132 atoms, 40 k-points, cell with vacuum) on 32 vCPUs (AMD EPYC).", "r²SCAN single point with band energies, 3 runs (spin-polarised, cell with vacuum): from 97 s (44 atoms, 24 k-points, bands at 33 k-points) to 17 min (198 atoms, 4 k-points, bands at 14 k-points) on 16 vCPUs (AMD EPYC), summing to 25 min.", "r²SCAN single point with band energies (22 atoms, 36 k-points, bands at 1 k-point, spin-polarised): 28 s on 4 vCPUs (AMD EPYC).", "HSE06 single point with band energies (22 atoms, 36 k-points, bands at 4 k-points, spin-polarised): 61 s on 16 vCPUs (AMD EPYC).", "HSE06 single point, 2 runs (spin-polarised, cell with vacuum): 64 s (22 atoms, 12 k-points) and 2.9 min (66 atoms, 3 k-points) on 16 vCPUs (AMD EPYC).", "HSE06 single point (132 atoms, 3 k-points, spin-polarised, cell with vacuum): 14 min on 32 vCPUs (Intel Xeon).", "Together these used 44 vCPU-hours.", "These runs were for 4 cuts of its faces together."]}}